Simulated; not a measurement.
{"formula": "Ba2LaMoO6", "space_group": "P2_1/c", "property": "magnetic ordering temperature, exchange couplings and magnons", "method": {"name": "r²SCAN+U (U = 2.7 eV on Mo) fit to collinear orders' energies, with a classical Monte Carlo", "program": "The DFT code and UppASD 6.0.2", "known_error": "On oxides and fluorides with a U it was mostly too low, and came within a quarter of the measured ordering temperature for 7 of 9 in our first test but only 1 of 11 in a second, where it gave 0.1 to 2 times the measured one, and it was far too high for a ferromagnetic iodide."}, "notes": ["The couplings are from the energies of collinear orders, with the relaxed crystal held. 17 runs were made, in cells of up to 40 atoms. The k-meshes have 32 to 75 points.", "The Curie–Weiss temperature is much rougher than an ordering temperature, and can have the wrong sign where couplings compete.", "A coupling's neighbours are the number of such pairs that an atom of its first site has, on average.", "With the same couplings, quantum spins S would have mean-field and Curie–Weiss temperatures (S + 1)/S times as large as these classical ones.", "With a U the couplings and magnons may still be too strong. Classical spins order too low, which can hide that in the temperature.", "The remaining notes are on the crystal's structure and ground state.", "The gap in r²SCAN+U may be too narrow, but a U on Mo or W can also open a gap in a crystal that is really a metal.", "r²SCAN+U can choose the wrong magnetic order, or give one to a crystal that really has none.", "A U can give moments to a compound with one d electron that really has none, as it does the metal SrVO₃, and VO₂, whose ions really pair."], "values": {"curie_temperature_K": 11, "mean_field_temperature_K": 17, "curie_weiss_temperature_K": 17, "model_keeps_the_order": true, "magnon_bandwidth_meV": 22, "spin_wave_stiffness_meV_Å2": 33, "exchange_stiffness_pJ_per_m": 0.08, "mean_spins_with_what_they_induce_μB": {"Mo": 1.0}, "chief_couplings": [{"pair": "Mo–Mo", "distance_Å": 6.05, "neighbours": 2, "J_meV": 0.12}, {"pair": "Mo–Mo", "distance_Å": 6.1, "neighbours": 8, "J_meV": 0.7}, {"pair": "Mo–Mo", "distance_Å": 6.1, "neighbours": 2, "J_meV": 0.04}, {"pair": "Mo–Mo", "distance_Å": 8.6, "neighbours": 2, "J_meV": -0.37}, {"pair": "Mo–Mo", "distance_Å": 8.65, "neighbours": 2, "J_meV": -0.44}]}, "structure": {"cell": {"a": 6.107, "b": 6.054, "c": 10.586, "beta": 125.17}, "sites": [["Ba", "4e", 0.2518, 0.0155, 0.7494], ["La", "2a", 0, 0, 0], ["Mo", "2d", 0.5, 0, 0.5], ["O", "4e", 0.2113, 0.0076, 0.2703], ["O", "4e", 0.2775, 0.7065, 0.032], ["O", "4e", 0.3361, 0.246, 0.5307]], "relaxed_in": "r²SCAN+U (U = 2.7 eV on Mo)", "starting_structure": "a calculated one from the Alexandria database"}, "ground_state": {"method": "r²SCAN+U", "program": "dft", "energy_above_hull_meV_per_atom": 19, "magnetic_order": "ferromagnetic"}, "notes_on_the_results": {"notes": ["They are fitted to E = −Σ J e·e over pairs of unit vectors, so a positive J favours parallel spins. There are 6 couplings, out to 8.7 Å, which take in those of longer bonds. The fit has no separate term for one bond within that reach. The fit misses the energies by 0.05 meV per spin, where those energies span 5.6 meV per spin.", "All of one atom's couplings add up to: Mo +4.27 meV.", "In the model this order is stable against every small turn, so no spiral, canting or other order lies lower.", "The magnons are from linear spin-wave theory without anisotropy. Their stiffness is the geometric mean of three principal values that run from 27 to 39 meV Å²."]}, "run_times": {"this_property": ["r²SCAN+U single point, 17 runs (spin-polarised): from 13 s (20 atoms, 75 k-points) to 32 s (40 atoms, 36 k-points) on 16 vCPUs (AMD EPYC), summing to 7.0 min.", "UppASD, classical Heisenberg Monte Carlo temperature scan with the model's ground state and spin waves (2 spins and 16 couplings per cell, supercells of some thousands of spins): 15 s on 16 vCPUs (Intel Xeon).", "Together these used 1.9 vCPU-hours."]}}